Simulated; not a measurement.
{"formula": "BaSr2Ca9", "space_group": "P4/mmm", "property": "magnetic ground state among collinear orders", "method": {"name": "r²SCAN", "program": "dft", "known_error": "On metals with no moment on V to Ni or in an f shell in our tests, it told rightly whether a magnet has a net moment or is an antiferromagnet in 4 of 7, gave moments to 7 of 18 that have no magnetic order, and made weak magnets' moments several times too large. Its competing phases and elements may have used any of our builds. Put on one zero, their energies agreed within 0.13 meV per atom in nine of ten, but about one magnetic run in fifty ended in another state."}, "notes": ["The moments are spins alone, and a site's is that within a sphere whose radius is about 0.4 of its atom's shortest bond.", "A label such as Ca1 counts that element's sites, in the structure's order.", "This is the lowest state found from eight collinear starts."], "caution": "Some of these results are doubtful; see the notes after them.", "structure": {"cell": {"a": 5.723, "c": 17.263}, "sites": [["Ba", "1a", 0, 0, 0], ["Sr", "2g", 0, 0, 0.3355], ["Ca", "1c", 0.5, 0.5, 0], ["Ca", "2e", 0, 0.5, 0.5], ["Ca", "2h", 0.5, 0.5, 0.3358], ["Ca", "4i", 0, 0.5, 0.1711]], "relaxed_in": "r²SCAN", "starting_structure": "a calculated one from the Alexandria database"}, "values": {"magnetic_order": "ferromagnetic", "kind_of_order_is_decided_in_this_method": false, "net_moment_μB_per_formula_unit": 1.63, "magnetisation_T": 0.034, "site_moments_μB": {"Ba": 0.07, "Sr": 0.07, "Ca1": 0.05, "Ca2": 0.07, "Ca3": 0.06, "Ca4": 0.05}, "spin_polarisation_at_fermi_level_percent": -13}, "ground_state": {"method": "r²SCAN", "program": "dft", "energy_above_hull_meV_per_atom": 28}, "notes_on_the_results": {"notes": ["Its moments are too faint for the states to be ranked, so the kind of order isn't decided.", "The polarisation is averaged over about 0.1 eV, and is negative since it favours the minority spin.", "DFT often gives a metal weak moments that the real one lacks, so this one's may not be real."]}}